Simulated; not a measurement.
{"formula": "MnRuAs6", "space_group": "C2/m", "property": "relaxed structure and formation energy", "method": {"name": "r²SCAN", "program": "dft", "known_error": "On magnetic metals in our tests, it missed measured formation enthalpies by 0.08 eV per atom and volumes by 2% on average. Its competing phases and elements may have used any of our builds. Put on one zero, their energies agreed within 0.13 meV per atom in nine of ten, but about one magnetic run in fifty ended in another state."}, "notes": ["A learned potential took the relaxation's first steps, and DFT finished it. No distortion of lower symmetry was looked for, except any that an order of spins or orbitals brings, so the crystal may be unstable against one.", "The hull is built from a list of measured and predicted phases of these elements, in the same method. Most of those were relaxed by a learned potential and then loosely by DFT, which in a few left the potential's cell as it was.", "In our tests the cohesive energies of 22 transition metals missed by 0.4 eV per atom on average, and a compound carries its elements' errors in proportion.", "The states at the Fermi level are averaged over about 0.1 eV.", "A label such as As1 counts that element's sites, in the structure's order.", "Our list of phases has no other structure of this formula, so none was compared.", "r²SCAN can give a metal moments that are too large, or that the real one lacks, and can choose the wrong order."], "caution": "Some of these results are doubtful; see the notes after them.", "values": {"formation_energy_eV_per_atom": -0.259, "energy_above_hull_meV_per_atom": 21, "cohesive_energy_eV_per_atom": 3.6, "band_gap_eV": 0.0, "states_at_fermi_level_per_eV_per_atom": 0.07, "unenhanced_sommerfeld_coefficient_mJ_per_K2_per_mol_of_atoms": 0.17, "density_g_per_cm3": 6.4, "volume_Å3_per_atom": 19.64, "magnetic_order": "ferromagnetic", "kind_of_order_is_decided_in_this_method": false, "net_moment_μB_per_formula_unit": 3.01, "dimensions_of_bonding": 3, "is_polar": false, "nearest_neighbours_Å": {"Ru–As": 2.44, "As–As": 2.48, "Mn–As": 2.5}, "neighbours": {"Mn": "6 As (2 at 2.50 and 4 at 2.52 Å) [MnAs₆ octahedron, angles 82 to 98°]", "Ru": "6 As at 2.44 Å [RuAs₆ octahedron, angles 84 to 96°]", "As1": "2 As at 2.48 and 2.59 Å and 2 Mn at 2.50 Å", "As2": "2 Ru at 2.44 Å and 2 As at 2.48 and 2.59 Å", "As3": "1 Ru at 2.44 Å, 2 As at 2.48 and 2.57 Å and 1 Mn at 2.52 Å", "As4": "1 Ru at 2.44 Å, 2 As at 2.48 and 2.57 Å and 1 Mn at 2.52 Å"}, "lowest_mixture_of_other_formulas": [{"formula": "RuAs2", "space_group": "Pnnm", "share_of_atoms": 0.375, "formation_energy_eV_per_atom": -0.451, "structure_is_from": "the Materials Project"}, {"formula": "As", "share_of_atoms": 0.375}, {"formula": "MnAs", "space_group": "P6_3/mmc", "share_of_atoms": 0.25, "formation_energy_eV_per_atom": -0.446, "structure_is_from": "the Materials Project"}], "energy_above_that_mixture_meV_per_atom": 21}, "structure": {"cell": {"a": 12.097, "b": 8.551, "c": 8.574, "beta": 134.88}, "sites": [["Mn", "4e", 0.25, 0.25, 0], ["Ru", "4f", 0.25, 0.25, 0.5], ["As", "4i", 0.1428, 0, 0.7867], ["As", "4i", 0.1594, 0, 0.5145], ["As", "8j", 0.0049, 0.355, 0.355], ["As", "8j", 0.1444, 0.1503, 0.15]], "relaxed_in": "r²SCAN", "before_relaxation": {"source": "a calculated one from the Alexandria database", "space_group": "C2/m", "cell": {"a": 12.154, "b": 8.579, "c": 8.602, "beta": 134.93}, "sites": [["Mn", "4e", 0.25, 0.25, 0], ["Ru", "4f", 0.25, 0.25, 0.5], ["As", "4i", 0.1449, 0, 0.7916], ["As", "4i", 0.1589, 0, 0.5128], ["As", "8j", 0.0024, 0.3531, 0.3507], ["As", "8j", 0.1466, 0.1514, 0.1495]]}}, "notes_on_the_results": {"notes": ["Through its 6 As, Mn shares corners with 2 Mn (Mn–As–Mn 118°) and 4 Ru. Through its 6 As, Ru shares corners with 4 Mn and 2 Ru (Ru–As–Ru 122°).", "The formation energy is relative to antiferromagnetic δ-Mn (lower in r²SCAN than its usual form), hcp Ru and black As (not its usual form).", "The magnetic order is undecided, since the lowest states are too close to rank with confidence.", "It has no gap, as the valence and conduction bands overlap, by at least 0.66 eV."]}, "run_times": {"relaxation_and_ground_state": ["The learned potential PET-OMat, first guess at the structure, which DFT may not use (16 atoms): 11 s on 4 vCPUs (Intel Xeon).", "r²SCAN single point (16 atoms, 3×3×3 k-mesh, spin-polarised): 31 s on 4 vCPUs (Intel Xeon).", "r²SCAN single point, 14 runs (spin-polarised): from 15 s (16 atoms, 105 k-points, light settings) to 78 s (32 atoms, 48 k-points, light settings) on 16 vCPUs, summing to 9.8 min.", "r²SCAN relaxation (16 atoms, 108 k-points, spin-polarised, 6 steps): 47 s on 16 vCPUs (Intel Xeon).", "r²SCAN single point with band energies, 3 runs (16 atoms, 256 k-points, spin-polarised): from 25 s (bands at 13 k-points) to 97 s (bands at 244 k-points) on 16 vCPUs (AMD EPYC), summing to 2.7 min.", "Together these used 3.6 vCPU-hours."]}}